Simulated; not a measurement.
{"formula": "LaSc3S6", "space_group": "P2_1/m", "property": "refractive index and optical absorption", "method": {"name": "r²SCAN by independent particles, moved to HSE06's gap, without excitons, local fields, phonons or spin–orbit coupling", "program": "dft", "known_error": "In our tests on 54 crystals with direct gaps over 1.2 eV, it missed the refractive index measured below the gap by 3% on average, while Abbe numbers were about a quarter too high, and absorption near the edge was often only half the measured."}, "notes": ["r²SCAN misplaces the f levels of La, so the transitions from or to them are unreliable.", "The onsets share the error of HSE06's gap. In our tests on 150 semiconductors to which it gave 1 to 4 eV, HSE06 missed the measured gap by 0.3 eV on average, and was up to about 1 eV too narrow in ionic ones."], "caution": "Some of these results are doubtful; see the notes after them.", "structure": {"cell": {"a": 10.72, "b": 3.838, "c": 10.926, "beta": 109.42}, "sites": [["La", "2e", 0.0553, 0.25, 0.2008], ["Sc", "2e", 0.1612, 0.25, 0.5912], ["Sc", "2e", 0.4513, 0.25, 0.3364], ["Sc", "2e", 0.6766, 0.25, 0.9986], ["S", "2e", 0.1286, 0.25, 0.9649], ["S", "2e", 0.3892, 0.25, 0.5536], ["S", "2e", 0.477, 0.25, 0.1117], ["S", "2e", 0.7189, 0.25, 0.7654], ["S", "2e", 0.7952, 0.25, 0.252], ["S", "2e", 0.9189, 0.25, 0.5847]], "relaxed_in": "r²SCAN", "starting_structure": "a calculated one from the Alexandria database"}, "values": {"refractive_index_at_long_wavelengths": 2.7, "electronic_permittivity": 7.29, "refractive_index_at_589_nm": 2.99, "refractive_index_at_589_nm_by_polarisation": {"at 15° from a": 2.95, "along b": 3.01, "at 34° from c": 3.01}, "birefringence_at_long_wavelengths": 0.042, "birefringence_at_589_nm": 0.058, "abbe_number": null, "onset_of_direct_absorption_at_1_per_μm_eV": 2.21, "onset_above_band_gap_eV": 0.75, "onset_of_direct_absorption_at_10_per_μm_eV": 3.13, "direct_absorption_at_589_nm_per_μm": 0.58, "efficiency_of_an_ideal_solar_cell_0.5_μm_thick_by_direct_absorption_percent": 12.8}, "ground_state": {"method": "r²SCAN", "program": "dft", "energy_above_hull_meV_per_atom": 32, "magnetic_order": "none"}, "notes_on_the_results": {"notes": ["Every transition is moved up by 0.49 eV, which makes the least direct gap 1.45 eV, as in HSE06. That is also its band gap.", "The transition across r²SCAN's least direct gap, at Γ, is forbidden or nearly so: its Kane energy 2|p|²/m is under 0.01 eV. The first transition at that point whose mean Kane energy is 1 eV or more lies 1.31 eV higher.", "Direct absorption that is under 1 per μm, but can still matter in a thick piece, begins at the least direct gap of 1.45 eV.", "Some polarisation reaches 1 per μm at 2.06 eV, and at 2.29 eV all of them do, a spread of 0.23 eV. The first polarisation lies at 25° from c and the last along b, 90° apart.", "Up to 8 eV, the mean ε₂, smoothed, has peaks of 9.5 at 4.4 eV and 9.1 at 5.8 eV.", "Light of 589 nm lies above the direct gap, so the index there is the real part of a complex one, which we haven't tested and which can change fast with the wavelength. The mean index rises by 0.2391 from 656 to 486 nm, for an Abbe number of 8.3, which doesn't count, since the crystal absorbs at or near those wavelengths.", "Sunlight (AM1.5G) offers 30.7 mA/cm² above the band gap of 1.45 eV, of which a film 500 nm thick on a mirror, with no reflection at its front, absorbs 12.3. With only the radiative loss of a perfect absorber with that gap, a film's efficiency would be 12.8%.", "The remaining notes are on the crystal's structure and ground state.", "At its size, the gap in r²SCAN is typically 20 to 40% too narrow, by our tests, and can be under half the real one."]}, "run_times": {"this_property": ["HSE06 single point with band energies (20 atoms, 48 k-points, bands at 2 k-points): 38 s on 32 vCPUs (AMD EPYC).", "r²SCAN single point with independent-particle optics, 2 runs (20 atoms, 84 k-points): 30 s (1 k-point for the optics, 83 empty bands) and 7.4 min (135 empty bands) on 16 vCPUs (AMD EPYC).", "Together these used 2.5 vCPU-hours."]}}